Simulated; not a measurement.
{"formula": "Ca2(Se2O5)(SeO3)", "space_group": "P-1", "property": "point defect", "of": {"defect": "Y on Ca's site", "site": ["Ca", "2i", 0.258, 0.5442, 0.6525]}, "method": {"name": "r²SCAN supercell at one k-point, searched from several starting structures in PBEsol, corrected for its size, and set against HSE06's band edges", "program": "VASP 6.6.1, with our DFT code for the band edges and the permittivity, and pydefect 0.10.1 for the correction"}, "notes": ["This Y has its usual valence at a charge of +1, so at −1 the last electrons may be trapped on the host's atoms beside it. Only the nearest neighbours are listed, so longer bonds may be left out. HSE06 often makes so wide a gap too narrow, by a few tenths of an eV or, in the widest, by over 2 eV, so levels may lie further from one edge or both than is given, and one just inside the true gap may be missed. The edges' error also passes into the formation energies of charged states, and of those with a shallow or localised carrier.", "The remaining notes are on the crystal's structure and ground state.", "The gap in r²SCAN is typically 20 to 30% too narrow, by our tests."], "caution": "Some of these results are doubtful; see the notes after them.", "structure": {"cell": {"a": 5.521, "b": 8.255, "c": 8.725, "alpha": 92.8, "beta": 95.91, "gamma": 97.33}, "sites": [["Ca", "2i", 0.2079, 0.3392, 0.0381], ["Ca", "2i", 0.258, 0.5442, 0.6525], ["Se", "2i", 0.225, 0.1774, 0.4207], ["Se", "2i", 0.2734, 0.9435, 0.8177], ["Se", "2i", 0.3242, 0.6899, 0.2396], ["O", "2i", 0.0054, 0.0222, 0.3112], ["O", "2i", 0.0484, 0.3147, 0.4782], ["O", "2i", 0.0484, 0.5733, 0.1788], ["O", "2i", 0.1819, 0.7547, 0.8702], ["O", "2i", 0.2486, 0.0731, 0.9628], ["O", "2i", 0.3674, 0.2668, 0.2798], ["O", "2i", 0.4114, 0.6267, 0.4159], ["O", "2i", 0.4903, 0.4178, 0.86]], "relaxed_in": "r²SCAN", "starting_structure": "a calculated one from the Materials Project"}, "values": {"host_band_gap_eV": 4.92, "stable_charges": [1], "further_charges_may_be_stable": true, "transition_levels": [], "formation_energy_with_fermi_level_at_valence_band_top_eV": {"+1": -1.95}, "formation_energy_with_fermi_level_in_mid_gap_eV": 0.52, "growth_for_these_energies": {"favours_the_defect": "most", "chemical_potentials_from_elements_at_0_K_eV": {"Y": -8.67, "Ca": -6.46}, "in_equilibrium_with": ["elemental Se", "solid CaSeO₃ from the Materials Project", "solid Y₂(SeO₃)₃ (structure by analogy)"]}}, "ground_state": {"method": "r²SCAN", "program": "our DFT code", "energy_above_hull_meV_per_atom": 0, "magnetic_order": "none"}, "notes_on_the_results": {"notes": ["Charges from +1 to −1 were calculated, in a supercell of 78 atoms whose images lie 10.5 Å apart. There, at one mean-value k-point, away from Γ, VASP relaxed 13 defect structures with PBEsol, and then, with r²SCAN, the best at each charge that the defect held. A relaxation stops, often at its first step in the second functional, once it is predicted to gain under 4 meV more in the first or 8 meV in the second, and that gain is counted. One that runs out of steps may have up to 50 meV left. The size correction (after Kumagai and Oba) uses a static permittivity of 6.0 to 11.7 by axis. Of two sites it is on the one that is lowest at a charge of +1, by 0.03 eV in PBEsol. Its other charges were started only there, and on another site its levels may differ.", "Aligned by the mean electrostatic potential, HSE06's valence-band top lies 0.60 eV below r²SCAN's, and its conduction-band bottom 0.40 eV above r²SCAN's, whose gap is 3.93 eV with the supercell's settings. Unless it is said below, a deep level stays put while those edges move, so its depth changes by that edge's shift.", "At a charge of +1, it has 8 O at 2.33 to 2.47 Å, where Ca had 8 O at 2.40 to 2.61 Å. At a charge of −1, it has 8 O at 2.25 to 2.54 Å, where Ca had 8 O at 2.40 to 2.61 Å, and one O atom has moved 1.0 Å towards the defect's site.", "The following capture's numbers are only for information, and aren't settled, since the energy of one of its two charges isn't. At a charge of −1 the defect can capture a hole from the valence-band top, which frees 3.01 eV. The atoms then move, by 5.2 amu^½ Å in mass-weighted distance, and give 1.00 eV to phonons, so the emission peaks at 2.02 eV. Of that relaxation, 0.24 eV is the correction for the cell's size, mostly for the ions' polarisation beyond it. The motion and its forces are only those within the cell. By the forces that set off that motion, the phonons' mean energy is 58 meV, and so the Huang–Rhys factor is 17. That makes the band 0.56 eV wide at half its height in the cold, and 0.63 eV at 300 K. The two states' parabolas cross 1.0 eV up, which is the classical barrier to capture without light. Any error in HSE06's gap passes into these energies. This capture is at the level (0/−1), 3.01 eV above the valence-band top and 1.91 eV below the conduction-band bottom. That isn't among the levels above, since the state at a charge of 0 misses being stable by 0.16 eV where it comes nearest. In that state, with one unpaired electron and 53% of the atoms' spin on one Se, it has 8 O at 2.27 to 2.48 Å, where Ca had 8 O at 2.40 to 2.61 Å, and one O atom has moved 0.8 Å towards the defect's site.", "At a charge of −1, but for the move of the conduction-band bottom to HSE06's, electrons are bound hardly more deeply than in the perfect crystal, if at all, and may lie on the host. So that charge isn't counted. Whether a charge more negative than +1 is stable isn't known, since that turns on an energy that this method can't give.", "These numbers aren't settled, and are only for information. With the Fermi level at the valence-band top, the formation energy came out at 1.39 eV at a charge of 0 and 4.40 eV at −1. Counted from the valence-band top, the runs put the level (+1/−1) at 3.17 eV.", "O₂ is taken as no richer than at 1000 K and 1 bar, and all else is at 0 K. With the Fermi level less than 1.95 eV above the valence-band top its energy is below zero, so it would form until it had pushed the Fermi level back."], "on_the_method": {"known_error": "Twenty donors' levels were 0.15 eV from measured ones on average, but the seven deeper than 0.1 eV were 0.4 off and the worst 1.4; formation energies were 0.5 eV off for Schottky and Frenkel pairs, nearly all in halides, and a like calculation of neutral oxygen vacancies was 0.8 eV off."}}, "run_times": {"this_property": ["Our DFT code, r²SCAN single point (26 atoms, 24 k-points): 18 s on 4 vCPUs (AMD EPYC).", "Our DFT code, HSE06 single point with band energies (26 atoms, 18 k-points, bands at 2 k-points): 3.3 min on 16 vCPUs (AMD EPYC).", "Our DFT code, r²SCAN single point with band energies (26 atoms, 64 k-points, bands at 4 k-points): 13 s on 16 vCPUs (AMD EPYC).", "Our DFT code, r²SCAN DFPT Γ-point phonons, permittivity and Born charges with their ground state (26 atoms, 24 k-points, further k-points of its own for the field's response): 90 s on 16 vCPUs (AMD EPYC).", "pydefect, finite-size charge corrections, 13 runs: 2 to 3 s each on 4 vCPUs (AMD EPYC), summing to 30 s.", "Its runs, timed or not, include those on the perfect crystal, and any on an element, but not those behind its hull of competing phases."]}}